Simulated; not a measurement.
{"title": "Si dissolved in Ta", "series": ["Guests in Ta, between the sites", "Guests in Ta, on the host's site", "Si in elemental metals, between the sites", "Si in elemental metals, on the host's site"], "method": "Plane-wave PAW DFT in our DFT code, in a neutral periodic cell of the ideal crystal, of fixed size, at 0 K, with no zero-point energy or spin–orbit coupling. The learned potential PET-OMat-S 1.0 proposed starting structures, and gives none of the values. r²SCAN relaxed them with quicker settings: a 2×2×2 k-mesh, a smearing of 0.2 eV, coarser grids, larger cores for a host's late metals, and plane waves that fade out around 390 eV. r²SCAN's energies are single points at those structures, on a 5×5×5 mesh (interpolated from a coarser one) with that cutoff at 390 eV and a search for lower electronic and magnetic states, and are extrapolated from a smearing of 0.1 eV to none. PBEsol, RPBE and optB86b-vdW gave single points on the coarse mesh, with spin only where r²SCAN has moments and with those structures stretched to each one's own lattice, and take r²SCAN's correction for the mesh. Tantalum has 13 valence electrons.", "definitions": "A solution energy is that of putting one guest atom in the crystal, and is positive where that costs energy. The guest comes from diamond-cubic Si. A removed host atom joins the host. A relaxation volume is by how much the defect would swell a free crystal, from the cell's pressure. The strain energy is roughly what that swelling would take off the solution energy, and hasn't been taken off. A route's highest saddle includes the making of any vacancy, and so is its activation energy in equilibrium, along its easiest direction. Routes and sites that aren't listed aren't compared, and may be lower.", "known_errors": "These solution energies haven't been checked against measurements. Fast diffusers' activation energies in Ti and Zr were on average 24% off the measured ones. That misses our mark for the values. In metals, solutes' activation energies by vacancies were on average 6% off the measured ones, and their differences 74%. That misses our mark for the differences. In tests, a final mesh 1.6 times as dense moved 9 solution energies by 0.03 eV on average (0.9% of their size, and 0.06 eV at most). Cells of twice the size moved 15 solution energies by 0.05 eV on average (1.4% of their size, and 0.19 eV at most). VASP in our DFT code's place moved 9 solution energies by 0.01 eV on average (0.3% of their size, and 0.03 eV at most).", "host": {"name": "Ta", "structure": "body-centred cubic", "space_group": "Im-3m (229)", "r²SCAN lattice constants, Å": [3.305, 3.305, 3.305], "r²SCAN bulk modulus, GPa": 201, "supercell": "108 sites, at least 14.02 Å from their images"}, "sites": {"on the Ta site": {"solution energy, eV": {"r²SCAN": -0.6, "PBEsol": -0.54, "RPBE": -0.44, "optB86b-vdW": -0.38}, "agreement": "r²SCAN, PBEsol, RPBE and optB86b-vdW put it from -0.60 to -0.38 eV, a spread of 37% of r²SCAN's value.", "in r²SCAN": {"guest's nearest atoms' distances, Å": {"Ta": [2.85, 2.85, 2.85, 2.85, 2.85, 2.85, 2.85, 2.85, 3.29, 3.29, 3.29, 3.29, 3.3, 3.3]}, "guest's Bader charge, e": -1.13, "guest's Bader volume, Å³": 19.5, "guest's moment, μB": 0.0, "relaxation volume, Å³": -4.8, "those distances in the perfect crystal, Å": {"Ta": [2.86, 2.86, 2.86, 2.86, 2.86, 2.86, 2.86, 2.86, 3.31, 3.31, 3.31, 3.31, 3.31, 3.31]}, "guest's distance from the site, Å": 0.0, "largest move of a host atom, Å": 0.02, "strain energy of the fixed cell, eV": 0.01, "atoms around the guest (x y z from it, Å)": "Ta -1.64 -1.64 1.65; Ta 1.64 -1.64 1.64; Ta -1.64 -1.64 -1.65; Ta 1.64 -1.64 -1.65; Ta 1.64 1.65 1.64; Ta -1.64 1.65 1.65; Ta -1.64 1.65 -1.65; Ta 1.64 1.65 -1.65; Ta -3.29 0.00 0.00; Ta 0.00 -3.29 0.00; Ta 3.29 0.00 0.00; Ta 0.00 0.00 3.29; Ta 0.00 0.00 -3.30; Ta 0.00 3.30 0.00"}}, "added, as an interstitial": {"solution energy, eV": {"r²SCAN": 2.22, "PBEsol": 2.53, "RPBE": 2.24, "optB86b-vdW": 2.55}, "agreement": "r²SCAN, PBEsol, RPBE and optB86b-vdW put it from 2.22 to 2.55 eV, a spread of 15% of r²SCAN's value.", "in r²SCAN": {"form": "The guest lies off the sites, 1.65 Å from the nearest.", "guest's nearest atoms' distances, Å": {"Ta": [2.31, 2.31, 2.46, 2.46, 2.46, 2.47]}, "guest's Bader charge, e": -1.25, "guest's Bader volume, Å³": 16.5, "guest's moment, μB": 0.0, "relaxation volume, Å³": 21.5, "atoms around the guest (x y z from it, Å)": "Ta 2.31 0.00 0.00; Ta -2.31 0.00 0.00; Ta 0.00 1.74 1.74; Ta 0.00 -1.74 -1.74; Ta 0.00 1.74 -1.74; Ta 0.00 -1.74 1.74; Ta 1.67 0.00 -3.29; Ta 1.67 3.29 0.00", "strain energy of the fixed cell, eV": 0.15}}}, "compared": {"lowest of these sites": {"r²SCAN": "Ta site", "PBEsol": "Ta site", "RPBE": "Ta site", "optB86b-vdW": "Ta site"}, "each route's highest saddle over the guest on its lowest site, eV": {"as an interstitial": {"r²SCAN": 3.26, "PBEsol": 3.49, "RPBE": 3.11, "optB86b-vdW": 3.37}, "by vacancies": {"r²SCAN": 3.52, "PBEsol": 3.61, "RPBE": 3.26, "optB86b-vdW": 3.53}}, "lowest of these routes": {"r²SCAN": "as an interstitial", "PBEsol": "as an interstitial", "RPBE": "as an interstitial", "optB86b-vdW": "as an interstitial"}}, "run_times": ["r²SCAN relaxation of the perfect supercell, in our DFT code (108 atoms): 93 s on 16 vCPUs (AMD EPYC).", "r²SCAN single points at the full cutoff, on the fine mesh with a search for lower electronic states, and on the coarse mesh, in our DFT code, 6 runs (108 to 109 atoms): 811 to 1,325 s each on 16 vCPUs (AMD EPYC).", "single points in PBEsol, RPBE, optB86b-vdW, in our DFT code, 3 runs (108 to 109 atoms): 147 to 1,187 s each on 8 vCPUs (AMD EPYC).", "relaxations of a reference crystal or molecule in each functional, in our DFT code, 4 runs (1 to 8 atoms): 5 to 12 s each on 8 vCPUs (AMD EPYC).", "a search for single sites' forms with the learned potential PET-OMat-S 1.0, which only proposes structures (108 atoms): 58 s on 4 vCPUs (AMD EPYC).", "r²SCAN relaxations of one site, in our DFT code (108 atoms): 148 s on 8 vCPUs (Intel Xeon).", "a search for forms and paths with the learned potential PET-OMat-S 1.0, which only proposes structures (109 atoms): 503 s on 8 vCPUs (AMD EPYC).", "a stretch of the search for the lowest path, which is many r²SCAN relaxations and elastic bands, in our DFT code, 4 runs (109 atoms): 2 to 3,756 s each on 16 vCPUs (AMD EPYC, Intel Xeon)."]}